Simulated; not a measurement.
{"formula": "Ca2NiIr3Sb4", "space_group": "P-4m2", "property": "Bader charges", "method": {"name": "r²SCAN, with Bader's analysis of the density", "program": "our DFT code", "known_error": "In our tests on over 100 crystals, our DFT code's and VASP's mean charges of an element differed by 0.01 e in the median, and by about 0.3 e at most, in perchlorates, where our DFT code's match a calculation with all the electrons."}, "notes": ["Sites are numbered by element in the order of the structure's list, and are given only where an element's atoms differ by 0.05 e or more.", "A Bader charge is not an oxidation state: in a salt it's usually smaller, and in an alloy it also counts how the atoms share the space.", "Our own script averages the atoms' charges, and gives any maximum of the density on a bond between two like atoms of a non-metal or metalloid to those atoms.", "Electrons between the atoms, as in an electride, count as an atom's unless the density has a maximum there.", "The values leave out spin–orbit coupling."], "structure": {"cell": {"a": 4.513, "c": 10.434}, "sites": [["Ca", "2g", 0, 0.5, 0.243], ["Ni", "1a", 0, 0, 0], ["Ir", "1b", 0.5, 0.5, 0], ["Ir", "2g", 0, 0.5, 0.626], ["Sb", "1c", 0.5, 0.5, 0.5], ["Sb", "1d", 0, 0, 0.5], ["Sb", "2g", 0, 0.5, 0.8741]], "relaxed_in": "r²SCAN", "starting_structure": "a calculated one from the Alexandria database"}, "values": {"mean_charges_e": {"Ca": 1.46, "Ni": -0.16, "Ir": -1.26, "Sb": 0.26}, "charges_of_unlike_sites_e": {"Ir1": -1.1, "Ir2": -1.34, "Sb1": 0.44, "Sb2": 0.45, "Sb3": 0.06}, "mean_basin_volumes_Å3": {"Ca": 14.4, "Ni": 16.2, "Ir": 25.8, "Sb": 22.5}}, "ground_state": {"method": "r²SCAN", "program": "our DFT code", "energy_above_hull_meV_per_atom": 84, "magnetic_order": "none"}, "run_times": {"this_property": ["Our DFT code, r²SCAN single point with Bader charges (10 atoms, 432 k-points): 84 s on 4 vCPUs (Intel Xeon)."]}}